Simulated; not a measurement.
{"material": "amorphous MgZnO₂ on Si", "family": "amorphous insulators on silicon, germanium and other cubic channels", "design": {"channel": "Si", "host": "Zn", "guest": "Mg", "share": 0.5, "nitrogen": 0}, "what": "band alignment of amorphous MgZnO₂ and Si(001), as the mean of 10 stacks", "method": "A stack is periodic, with two abrupt interfaces on Si(001), and has no native oxide, interlayer, hydrogen or fixed charge. The insulator has just enough extra anions to take the electrons of the faces' cut bonds. The insulator was melted and quenched between the faces by the learned potential PET-MAD, with every mass set to 25 u, under restraints that keep the channel whole, its back bonds free of anions, the anions apart and the film unpolarised. Then r²SCAN relaxed it for up to about eight steps at one k-point, with the channel's inner planes held, and lined up the two sides by the potentials at their atoms. The insulator's edges are medians over 6 cells of the glass alone, which PET-MAD quenched and r²SCAN relaxed. They are from PBE0 with 1/ε∞ of exact exchange, in one snapshot of PET-MAD's zero-point and 300 K vibrations. The channel's edges are HSE06's at r²SCAN's lattice, with the valence edge raised as spin–orbit coupling raises r²SCAN's. The code is our DFT code, but for the channel's lattice and spin–orbit shift and the glass's ε∞, which are VASP's. The optical permittivity is from r²SCAN in VASP.", "check_against_measurements": {"summary": "This method failed its check, against internal photoemission from one group on 12 channels and photoemission from seven groups on silicon. Between channels, a change in the insulator's conduction edge over the channel's valence edge was 0.68 eV off (root mean square), where 0.5 was allowed and predicting no change gives 0.70. A change of insulator was 0.69 eV off for electrons, against 0.64, and 0.87 for holes, against 0.92. Without silica, both were about twice as far off as predicting no change. Against internal photoemission, the conduction edges of insulators other than silica lay 0.5 eV too low on silicon, on average, and 0.5 eV too high on germanium. Barriers for holes were 0.7 eV too high on average, and Al₂O₃'s and HfO₂'s on silicon 0.9 to 2.3 eV too high. Nine of the alloy channels weren't compared, SiGe among them. The channel's gap, which the barrier for electrons subtracts, is unchecked, as are the density, the permittivity and the bonds.", "properties": {}}, "caveats": ["The potential feels no long-range field, and it sets where the ions near the interface end up, and so the interface's dipole. Melting eight pairs again in r²SCAN moved their mean barriers by up to 0.7 eV, and the standard errors leave that out.", "A stack has a gap if r²SCAN gives it over 0.3 eV at its one k-point. The others are averaged in, and the mean is unsound if they are the majority.", "By our own rule, a cell is partly crystallised if its cations' strongest Bragg peak is over half a perfect crystal's. Glassy ones have 0.15 to 0.4 of it, and some lie between.", "The hybrid's gaps of these glasses can miss those of real films by about 2 eV either way. Silica's is 9.9 eV against a measured 8.9 (Afanas'ev and Stesmans, 2000)."], "against_photoemission": "This very pair wasn't compared. In the check's MgO on Si, the insulator's conduction edge over the channel's valence edge is 0.80 eV below one group's measured value, and the barrier for holes is 0.31 eV above what follows from that group's gap of the insulator. This design may miss by another amount.", "percent_of_stacks_with_a_gap": 50.0, "channel_gap_ev": 1.117, "values": {"electron_barrier_ev": -0.183, "hole_barrier_ev": 3.095, "insulator_gap_ev": 4.029, "density_g_cm3": 4.159, "optical_permittivity": 3.483}, "standard_errors_of_sampling": {"electron_barrier_ev": 0.089, "hole_barrier_ev": 0.1, "insulator_gap_ev": 0.062, "density_g_cm3": 0.044, "optical_permittivity": 0.022}, "standard_deviation_between_stacks_ev": 0.26, "with_the_glass_edges_from": {"r2scan": {"electron_barrier_ev": -0.788, "hole_barrier_ev": 1.675}, "hse06": {"electron_barrier_ev": -0.516, "hole_barrier_ev": 2.54}, "dielectric_dependent_pbe0_at_rest": {"electron_barrier_ev": -0.084, "hole_barrier_ev": 3.191}}, "partly_crystallised_but_counted_with_the_rest": {"stacks": "0 of 10", "cells_of_the_glass": "0 of 6"}, "definitions": "The barrier for holes is the channel's valence edge less the insulator's, and that for electrons is the insulator's conduction edge less the channel's. By our own rule, the glass's valence edge passes over one filled level for every 20 anions, which in oxides usually puts it 0.2 to 0.7 eV under the highest, and with nitrogen can put it further. Its conduction edge passes over up to as many empty levels that are spread over fewer than ten atoms.", "run_times": ["r²SCAN and HSE06 on the channel's crystal in our DFT code (8 atoms): 26 s on 16 vCPUs (Intel Xeon).", "melt, quench and vibrations of the glass with PET-MAD, 6 runs (136 atoms): 1,378 to 4,436 s each on 4 vCPUs (AMD EPYC, Intel Xeon).", "r²SCAN relaxation of the glass in our DFT code, 6 runs (136 atoms): 295 to 636 s each on 16 vCPUs (AMD EPYC, Intel Xeon).", "levels of the glass in our DFT code, once with HSE06 and twice with dielectric-dependent PBE0, 6 runs (136 atoms): 418 to 1,185 s each on 16 vCPUs (AMD EPYC, Intel Xeon).", "melt and quench of the insulator on the channel with PET-MAD, 10 runs (256 atoms): 845 to 4,415 s each on 16 vCPUs (AMD EPYC, Intel Xeon).", "r²SCAN relaxation of the stack in our DFT code, 10 runs (256 atoms): 125 to 517 s each on 16 vCPUs (AMD EPYC, Intel Xeon)."]}